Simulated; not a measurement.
{"material": "FeB₄ on AlGaN₂(000-1)", "family": "contacts to nitride semiconductors", "design": {"semiconductor": "AlGaN2", "face": "(000-1)", "contact": "FeB4"}, "name": "FeB₄ on AlGaN₂(000-1)", "semiconductor": "AlGaN2", "semiconductor_face": "(000-1)", "contact": "FeB4", "contact_structure": "relaxed from COD 1512396", "contact_space_group": "Pnnm", "spin": "none, so any magnetic order is left out", "terminating_element": null, "segregated_element": null, "method": "Periodic cells of alternating semiconductor and contact, each with two interfaces and its own orientation of the contact, which takes the strain. The learned potential PET-MAD chose each cell's endings and arrangement. Our DFT code then relaxed all but the semiconductor's middle in r²SCAN (PAW, 480 eV). A barrier joins r²SCAN's Fermi level to the bulk's HSE06 band edges through the electrostatic potential in that middle, with spin–orbit coupling in the valence edge. It is the named face's, and the interface energy is the mean of that face's and the opposite one's. The interface energy is against the bulk semiconductor and the strained contact, whose strain energy is the learned potential's, at the chemical potentials given, which are in the middle of any range that is left free, and against the pure element for any added atoms. That with no reservoir has each cell at the potentials that favour it least, of those that the two crystals allow with the difference between the two mixed elements held as given. A relaxation has settled once its forces are under 0.12 eV/Å and the next step promises under 0.03 eV, or once they are under 0.35 eV/Å and two steps have gained under 0.03 eV.", "check_against_measurements": {"summary": "This method failed its comparison with measurements on such contacts. Against published electron barriers of 13 contacts on GaN and AlN, it was 1.16 eV off (root mean square), though studies of n-type and p-type layers differ by more than that among themselves. Within one study, the difference between two contacts was 1.00 eV off, which is worse than the 0.42 eV of predicting none. AlGaN₂, BN, most compounds and interface energies are unchecked. That comparison came before the search was made to favour stoichiometric faces, and a rerun of most of its cases was still worse than predicting none. The calculated gaps of GaN and AlN are 3.15 and 5.61 eV, against a measured 3.43 (Liu et al., MRS Proceedings) and 6.02 (Physical Review B 82, 075208, 2010). So these values are this method's, and aren't known to be a real contact's.", "properties": {}}, "notes": ["across this face the ordered alloy is a stack of pure planes, and each face is tried with only three of its four endings, so which parent compound's layer the contact meets, and a surplus of up to a plane, needn't be a preference", "on this polar face the barrier is rough, as the potential's slope in the semiconductor's middle is followed in a straight line to the face", "every interface is clean and at 0 K; the search lets the outer 3 to 4 Å of each crystal mix, which for a reactive metal can take up most or all of the contact, as that may be only 11 Å thick", "the search is short and can miss the lowest arrangement, and the barriers have no image lowering or band bending", "the k-mesh is shifted to leave out the zone's centre, so states at a band's very edge aren't sampled; a negative barrier means that the Fermi level lies in the band, and its size is rough", "VASP supplied the band edges' small steps from the k-mesh to the true extrema, and the spin–orbit shift", "the two mixed elements' chemical potentials differ as the energies of formation of AlN and GaN do, or as nearly as the contact allows", "in choosing the cells, any more or less N than a stoichiometric face has was priced at whichever end of the semiconductor's range of chemical potentials favours it least", "AlGaN₂ is an ordered crystal, which stands for the alloy with equal parts", "the search could add or remove outer atoms, so the element that meets the contact needn't be the one that usually ends this face"], "caution": "Some of these results are doubtful; see the notes after them.", "electron_barrier_eV": 1.58, "hole_barrier_eV": 2.61, "hse06_band_gap_eV": 4.18, "interface_energy_J_per_m2": 1.68, "interface_energy_with_no_reservoir_J_per_m2": 2.07, "values_are": "means over the cells", "cells_without_a_result": 0, "barrier_standard_error_eV": 0.42, "barrier_standard_error_is": "from these cells' scatter", "chemical_potentials_against_the_elements_eV": {"Al": -2.6, "Ga": -0.65, "N": -0.65, "Fe": -0.23, "B": -0.06}, "cells": [{"contact_face": "(001)", "contact_strains_percent": [4.5, 3.8], "area_angstrom2": 51.4, "formula": "Al24B77Fe21Ga24N54", "electron_barrier_eV": 2.0, "hole_barrier_eV": 2.18, "interface_energy_J_per_m2": 1.28, "rough_electron_barrier_at_the_opposite_face_eV": 0.59, "k_mesh": [6, 4, 1], "largest_force_eV_per_angstrom": 0.091, "relaxation_settled": true, "thickest_mixed_layer_angstrom": 0.1, "contact_atoms": 98, "contact_atoms_over_3.6_angstrom_from_the_semiconductors": 61, "structure_from_the_learned_potential": {"lattice_angstrom": [[4.718, 2.724, 0.0], [-4.718, 8.172, 0.0], [-0.63, -2.183, 36.037]], "species": ["B", "B", "Fe", "B", "B", "B", "B", "Fe", "B", "B", "Fe", "B", "B", "B", "B", "B", "B", "B", "Fe", "B", "Fe", "Fe", "B", "B", "B", "B", "B", "B", "B", "B", "N", "N", "N", "N", "B", "N", "N", "Ga", "Ga", "Ga", "Ga", "Ga", "Ga", "N", "N", "N", "N", "N", "N", "Al", "Al", "Al", "Al", "Al", "Al", "N", "N", "N", "N", "N", "N", "Ga", "Ga", "Ga", "Ga", "Ga", "Ga", "N", "N", "N", "N", "N", "N", "Al", "Al", "Al", "Al", "Al", "Al", "N", "N", "N", "N", "N", "N", "Ga", "Ga", "Ga", "Ga", "Ga", "Ga", "N", "N", "N", "N", "N", "N", "Al", "Al", "Al", "Al", "Al", "Al", "N", "N", "N", "N", "N", "N", "Ga", "Ga", "Ga", "Ga", "Ga", "Ga", "N", "N", "N", "N", "N", "N", "Al", "Al", "Al", "Al", "Al", "Al", "N", "N", "N", "N", "N", "N", "B", "B", "B", "Fe", "Fe", "Fe", "B", "B", "B", "B", "B", "B", "B", "B", "B", "Fe", "Fe", "B", "Fe", "B", "Fe", "B", "B", "B", "B", "B", "B", "Fe", "Fe", "B", "B", "B", "B", "B", "B", "B", "B", "Fe", "Fe", "B", "B", "B", "B", "B", "B", "B", "B", "Fe", "Fe", "B", "B", "B", "B", "B", "B", "B", "B", "Fe", "Fe", "B", "B", "B", "B", "B", "B", "B", "B"], "cartesian_positions_angstrom": [[0.632, 6.548, -13.909], [0.13, 3.376, -13.904], [-3.149, 5.647, -13.893], [1.368, 1.922, -13.879], [-0.563, 8.003, -13.866], [3.027, 2.415, -13.868], [1.784, 3.884, -13.86], [-0.782, 1.554, -13.844], [-2.213, 7.474, -13.842], [-1.034, 6.01, -13.832], [0.376, 4.979, -12.535], [1.7, 6.668, -12.507], [-0.975, 3.309, -12.477], [4.158, 2.523, -12.466], [0.132, 8.918, -12.451], [0.757, 0.952, -12.438], [-3.296, 7.357, -12.416], [-1.66, 4.972, -12.395], [-1.914, 9.047, -12.378], [2.314, 4.72, -12.31], [-0.823, 1.606, -11.374], [-3.184, 5.538, -10.984], [0.852, 6.275, -10.969], [0.307, 3.27, -10.971], [2.69, 2.789, -10.922], [1.314, 1.726, -10.901], [-0.561, 8.553, -10.889], [-0.743, 5.473, -10.609], [-2.187, 7.728, -10.558], [-1.554, 3.211, -10.262], [-1.708, 6.436, -9.958], [-0.404, 4.098, -9.889], [1.817, 6.373, -9.89], [-3.267, 8.65, -9.878], [-4.582, 7.934, -9.862], [3.572, 3.181, -9.792], [0.139, 9.188, -9.793], [-1.601, 6.367, -7.959], [1.578, 6.361, -7.938], [3.166, 3.607, -7.912], [-0.027, 3.703, -7.943], [-3.139, 9.065, -7.881], [0.012, 9.03, -7.816], [1.541, 2.738, -7.364], [3.155, 5.432, -7.316], [-0.009, 5.5, -7.298], [-1.581, 8.16, -7.265], [-3.119, 5.428, -7.262], [0.011, 10.871, -7.225], [1.588, 8.162, -5.358], [-1.575, 8.166, -5.354], [3.149, 5.442, -5.391], [0.0, 5.462, -5.381], [0.002, -0.005, -5.344], [1.562, 2.732, -5.399], [0.005, 9.068, -4.815], [-3.144, 9.092, -4.824], [1.58, 6.347, -4.823], [-1.57, 6.356, -4.811], [3.136, 3.628, -4.831], [-0.003, 3.637, -4.842], [0.0, 9.08, -2.846], [-3.145, 9.08, -2.846], [1.573, 6.356, -2.846], [-1.573, 6.356, -2.846], [3.145, 3.632, -2.846], [0.0, 3.632, -2.846], [1.573, 8.172, -2.178], [-1.573, 8.172, -2.178], [3.145, 5.448, -2.178], [0.0, 5.448, -2.178], [0.0, 0.0, -2.178], [1.573, 2.724, -2.178], [1.573, 8.172, -0.286], [-1.573, 8.172, -0.286], [3.145, 5.448, -0.286], [0.0, 5.448, -0.286], [0.0, 0.0, -0.286], [1.573, 2.724, -0.286], [0.0, 9.08, 0.286], [-3.145, 9.08, 0.286], [1.573, 6.356, 0.286], [-1.573, 6.356, 0.286], [3.145, 3.632, 0.286], [0.0, 3.632, 0.286], [0.0, 9.08, 2.252], [-3.145, 9.08, 2.252], [1.573, 6.356, 2.252], [-1.573, 6.356, 2.252], [3.145, 3.632, 2.252], [0.0, 3.632, 2.252], [1.573, 8.172, 2.919], [-1.573, 8.172, 2.919], [3.145, 5.448, 2.919], [0.0, 5.448, 2.919], [0.0, 0.0, 2.919], [1.573, 2.724, 2.919], [1.577, 8.171, 4.81], [-1.57, 8.166, 4.814], [3.144, 5.457, 4.808], [-0.004, 5.454, 4.809], [0.008, -0.004, 4.807], [1.57, 2.723, 4.804], [0.007, 9.07, 5.396], [-3.139, 9.076, 5.389], [1.564, 6.36, 5.403], [-1.577, 6.351, 5.422], [3.148, 3.633, 5.353], [-0.001, 3.644, 5.385], [3.138, 3.635, 7.284], [0.014, 9.053, 7.347], [-0.001, 3.663, 7.341], [1.552, 6.361, 7.361], [-3.13, 9.081, 7.349], [-1.573, 6.348, 7.394], [-0.019, 10.884, 7.957], [3.142, 5.447, 7.955], [1.574, 2.744, 7.96], [-1.552, 8.17, 8.046], [-0.002, 5.463, 8.099], [1.572, 8.157, 8.109], [4.69, 2.763, 9.802], [-1.539, 2.719, 9.813], [1.542, 2.745, 9.84], [-1.591, 8.175, 9.94], [-0.014, 5.447, 10.024], [-3.088, 5.41, 10.014], [1.546, 0.935, 10.267], [-0.017, 3.604, 10.418], [3.121, 3.62, 10.427], [0.002, 9.117, 10.534], [-1.581, 6.401, 10.601], [1.652, 6.289, 10.591], [0.45, 9.549, 11.827], [3.004, 4.051, 11.885], [2.166, 5.79, 11.982], [1.193, 0.839, 12.085], [-0.257, 2.998, 12.291], [-2.317, 6.761, 12.342], [1.275, 4.383, 12.476], [-0.461, 1.184, 13.228], [-4.068, 7.644, 13.346], [-1.72, 3.885, 13.429], [-2.903, 5.257, 13.437], [-2.365, 8.46, 13.442], [1.165, 2.047, 13.501], [-0.042, 4.432, 13.541], [-1.234, 5.694, 13.595], [3.3, 2.157, 13.678], [0.984, 6.116, 13.733], [-1.242, 8.499, 14.834], [-0.224, 2.772, 14.89], [0.695, 7.917, 14.854], [-2.617, 6.834, 14.896], [0.066, 9.688, 14.859], [3.167, 3.851, 14.872], [-0.588, 6.745, 14.882], [2.474, 5.612, 14.914], [1.817, 2.733, 14.926], [1.169, 4.437, 14.969], [3.307, 2.094, 16.26], [0.936, 6.177, 16.291], [-2.334, 8.428, 16.32], [0.013, 4.335, 16.359], [-1.21, 5.784, 16.354], [1.167, 1.712, 16.345], [-2.884, 5.292, 16.335], [-0.489, 1.204, 16.331], [-3.997, 7.912, 16.331], [-1.643, 3.837, 16.362], [-2.601, 6.857, 17.761], [-0.232, 2.768, 17.774], [-0.557, 6.726, 17.788], [1.816, 2.636, 17.791], [0.719, 7.919, 17.788], [3.093, 3.827, 17.785], [-1.207, 8.521, 17.78], [1.155, 4.431, 17.797], [0.067, 9.717, 17.787], [2.435, 5.623, 17.796], [3.297, 2.094, 19.257], [0.943, 6.178, 19.233], [-2.329, 8.425, 19.243], [0.028, 4.337, 19.245], [-1.196, 5.802, 19.246], [1.162, 1.716, 19.253], [-2.87, 5.29, 19.244], [-0.509, 1.203, 19.251], [-4.002, 7.91, 19.248], [-1.64, 3.823, 19.253], [-2.59, 6.857, 20.717], [-0.244, 2.768, 20.737], [-0.548, 6.733, 20.7], [1.802, 2.636, 20.721], [0.739, 7.923, 20.712], [3.077, 3.829, 20.697], [-1.208, 8.521, 20.706], [1.152, 4.434, 20.692], [0.08, 9.709, 20.713], [2.428, 5.628, 20.709]]}, "structure_relaxed_in_r2scan": {"lattice_angstrom": [[4.718, 2.724, 0.0], [-4.718, 8.172, 0.0], [-0.645, -2.171, 36.108]], "species": ["B", "B", "Fe", "B", "B", "B", "B", "Fe", "B", "B", "Fe", "B", "B", "B", "B", "B", "B", "B", "Fe", "B", "Fe", "Fe", "B", "B", "B", "B", "B", "B", "B", "B", "N", "N", "N", "N", "B", "N", "N", "Ga", "Ga", "Ga", "Ga", "Ga", "Ga", "N", "N", "N", "N", "N", "N", "Al", "Al", "Al", "Al", "Al", "Al", "N", "N", "N", "N", "N", "N", "Ga", "Ga", "Ga", "Ga", "Ga", "Ga", "N", "N", "N", "N", "N", "N", "Al", "Al", "Al", "Al", "Al", "Al", "N", "N", "N", "N", "N", "N", "Ga", "Ga", "Ga", "Ga", "Ga", "Ga", "N", "N", "N", "N", "N", "N", "Al", "Al", "Al", "Al", "Al", "Al", "N", "N", "N", "N", "N", "N", "Ga", "Ga", "Ga", "Ga", "Ga", "Ga", "N", "N", "N", "N", "N", "N", "Al", "Al", "Al", "Al", "Al", "Al", "N", "N", "N", "N", "N", "N", "B", "B", "B", "Fe", "Fe", "Fe", "B", "B", "B", "B", "B", "B", "B", "B", "B", "Fe", "Fe", "B", "Fe", "B", "Fe", "B", "B", "B", "B", "B", "B", "Fe", "Fe", "B", "B", "B", "B", "B", "B", "B", "B", "Fe", "Fe", "B", "B", "B", "B", "B", "B", "B", "B", "Fe", "Fe", "B", "B", "B", "B", "B", "B", "B", "B", "Fe", "Fe", "B", "B", "B", "B", "B", "B", "B", "B"], "cartesian_positions_angstrom": [[0.672, 6.528, -13.922], [0.117, 3.306, -13.945], [-3.162, 5.657, -13.901], [1.374, 1.829, -13.914], [-0.543, 8.035, -13.888], [2.996, 2.391, -13.906], [1.801, 3.858, -13.903], [-0.749, 1.466, -13.822], [-2.175, 7.45, -13.872], [-1.02, 5.951, -13.883], [0.379, 4.855, -12.688], [1.695, 6.658, -12.473], [-1.004, 3.307, -12.488], [4.064, 2.553, -12.444], [0.148, 8.951, -12.458], [0.742, 0.901, -12.424], [-3.193, 7.29, -12.374], [-1.675, 4.986, -12.418], [-1.921, 9.001, -12.322], [2.302, 4.704, -12.314], [-0.816, 1.636, -11.359], [-3.168, 5.558, -10.966], [0.833, 6.282, -10.944], [0.356, 3.335, -11.028], [2.659, 2.825, -10.949], [1.307, 1.714, -10.923], [-0.527, 8.513, -10.878], [-0.62, 5.61, -10.505], [-2.282, 7.678, -10.622], [-1.479, 3.274, -10.277], [-1.732, 6.459, -9.924], [-0.33, 4.136, -9.887], [1.888, 6.408, -9.915], [-3.306, 8.635, -9.859], [-4.621, 7.927, -9.863], [3.536, 3.181, -9.788], [0.095, 9.179, -9.767], [-1.62, 6.377, -7.957], [1.587, 6.363, -7.99], [3.167, 3.604, -7.931], [-0.021, 3.708, -7.965], [-3.144, 9.058, -7.915], [0.003, 9.03, -7.826], [1.54, 2.734, -7.354], [3.158, 5.434, -7.315], [-0.01, 5.51, -7.301], [-1.59, 8.166, -7.245], [-3.128, 5.422, -7.25], [0.011, 10.871, -7.216], [1.583, 8.16, -5.362], [-1.581, 8.168, -5.354], [3.146, 5.444, -5.403], [0.0, 5.466, -5.395], [0.0, -0.003, -5.349], [1.559, 2.731, -5.408], [0.002, 9.07, -4.803], [-3.148, 9.094, -4.81], [1.579, 6.347, -4.812], [-1.572, 6.356, -4.803], [3.134, 3.63, -4.822], [-0.005, 3.64, -4.835], [0.0, 9.08, -2.846], [-3.145, 9.08, -2.846], [1.573, 6.356, -2.846], [-1.573, 6.356, -2.846], [3.145, 3.632, -2.846], [0.0, 3.632, -2.846], [1.573, 8.172, -2.178], [-1.573, 8.172, -2.178], [3.145, 5.448, -2.178], [0.0, 5.448, -2.178], [0.0, 0.0, -2.178], [1.573, 2.724, -2.178], [1.573, 8.172, -0.286], [-1.573, 8.172, -0.286], [3.145, 5.448, -0.286], [0.0, 5.448, -0.286], [0.0, 0.0, -0.286], [1.573, 2.724, -0.286], [0.0, 9.08, 0.286], [-3.145, 9.08, 0.286], [1.573, 6.356, 0.286], [-1.573, 6.356, 0.286], [3.145, 3.632, 0.286], [0.0, 3.632, 0.286], [0.0, 9.08, 2.252], [-3.145, 9.08, 2.252], [1.573, 6.356, 2.252], [-1.573, 6.356, 2.252], [3.145, 3.632, 2.252], [0.0, 3.632, 2.252], [1.573, 8.172, 2.919], [-1.573, 8.172, 2.919], [3.145, 5.448, 2.919], [0.0, 5.448, 2.919], [0.0, 0.0, 2.919], [1.573, 2.724, 2.919], [1.577, 8.171, 4.819], [-1.571, 8.167, 4.825], [3.145, 5.456, 4.817], [-0.004, 5.454, 4.817], [0.008, -0.004, 4.816], [1.57, 2.723, 4.815], [0.008, 9.072, 5.386], [-3.14, 9.078, 5.384], [1.565, 6.36, 5.391], [-1.575, 6.351, 5.411], [3.15, 3.634, 5.346], [0.0, 3.645, 5.378], [3.141, 3.633, 7.29], [0.016, 9.055, 7.352], [0.005, 3.666, 7.349], [1.555, 6.36, 7.362], [-3.131, 9.081, 7.361], [-1.57, 6.35, 7.399], [-0.019, 10.885, 7.95], [3.147, 5.446, 7.939], [1.579, 2.744, 7.952], [-1.551, 8.173, 8.023], [0.004, 5.465, 8.083], [1.576, 8.155, 8.082], [4.69, 2.757, 9.816], [-1.523, 2.73, 9.805], [1.545, 2.744, 9.853], [-1.603, 8.169, 9.936], [-0.014, 5.451, 10.034], [-3.08, 5.412, 10.005], [1.545, 0.933, 10.254], [-0.006, 3.612, 10.389], [3.119, 3.635, 10.426], [0.001, 9.104, 10.511], [-1.584, 6.402, 10.553], [1.669, 6.293, 10.572], [0.506, 9.524, 11.789], [3.023, 4.112, 11.865], [2.16, 5.797, 11.969], [1.191, 0.83, 12.105], [-0.303, 3.001, 12.33], [-2.363, 6.772, 12.372], [1.242, 4.416, 12.5], [-0.476, 1.166, 13.208], [-4.1, 7.639, 13.319], [-1.728, 3.899, 13.45], [-2.918, 5.258, 13.442], [-2.373, 8.456, 13.45], [1.138, 2.119, 13.462], [-0.066, 4.429, 13.575], [-1.248, 5.682, 13.594], [3.275, 2.136, 13.727], [0.977, 6.119, 13.755], [-1.278, 8.506, 14.857], [-0.249, 2.773, 14.932], [0.705, 7.902, 14.882], [-2.624, 6.825, 14.896], [0.063, 9.678, 14.858], [3.15, 3.839, 14.895], [-0.601, 6.749, 14.914], [2.463, 5.603, 14.958], [1.785, 2.725, 14.943], [1.138, 4.448, 15.017], [3.293, 2.083, 16.262], [0.918, 6.178, 16.3], [-2.35, 8.412, 16.355], [0.005, 4.334, 16.425], [-1.237, 5.79, 16.403], [1.146, 1.732, 16.389], [-2.904, 5.296, 16.379], [-0.503, 1.202, 16.374], [-4.0, 7.875, 16.364], [-1.649, 3.829, 16.419], [-2.627, 6.866, 17.811], [-0.236, 2.749, 17.828], [-0.572, 6.704, 17.834], [1.807, 2.619, 17.836], [0.685, 7.913, 17.831], [3.057, 3.827, 17.843], [-1.21, 8.515, 17.824], [1.177, 4.42, 17.86], [0.049, 9.717, 17.813], [2.424, 5.639, 17.843], [3.287, 2.071, 19.288], [0.932, 6.177, 19.3], [-2.341, 8.413, 19.276], [0.042, 4.31, 19.309], [-1.213, 5.763, 19.277], [1.136, 1.683, 19.3], [-2.886, 5.288, 19.275], [-0.537, 1.204, 19.302], [-4.013, 7.914, 19.282], [-1.636, 3.868, 19.287], [-2.596, 6.85, 20.762], [-0.246, 2.731, 20.888], [-0.558, 6.72, 20.733], [1.813, 2.616, 20.764], [0.751, 7.894, 20.738], [3.028, 3.828, 20.701], [-1.235, 8.52, 20.732], [1.19, 4.43, 20.704], [0.066, 9.681, 20.74], [2.421, 5.641, 20.729]]}}, {"contact_face": "(100)", "contact_strains_percent": [4.9, 3.8], "area_angstrom2": 34.3, "formula": "Al20B47Fe14Ga16N36", "electron_barrier_eV": 1.16, "hole_barrier_eV": 3.03, "interface_energy_J_per_m2": 2.08, "rough_electron_barrier_at_the_opposite_face_eV": 0.47, "k_mesh": [6, 6, 1], "largest_force_eV_per_angstrom": 0.097, "relaxation_settled": true, "thickest_mixed_layer_angstrom": 0.0, "contact_atoms": 61, "contact_atoms_over_3.6_angstrom_from_the_semiconductors": 40, "structure_from_the_learned_potential": {"lattice_angstrom": [[6.291, 0.0, 0.0], [3.145, 5.448, 0.0], [0.007, -1.51, 36.595]], "species": ["B", "B", "B", "B", "Fe", "Fe", "B", "B", "B", "B", "B", "B", "B", "B", "Fe", "Fe", "Fe", "Al", "Al", "N", "N", "N", "N", "Al", "Al", "Ga", "Ga", "N", "N", "N", "N", "Ga", "Ga", "Al", "Al", "Al", "Al", "N", "N", "N", "N", "Ga", "Ga", "Ga", "Ga", "N", "N", "N", "N", "Al", "Al", "Al", "Al", "N", "N", "N", "N", "Ga", "Ga", "Ga", "Ga", "N", "N", "N", "N", "Al", "Al", "Al", "Al", "N", "N", "N", "N", "Ga", "Ga", "Ga", "Ga", "N", "N", "N", "N", "Al", "Al", "Al", "Al", "N", "N", "N", "N", "B", "B", "B", "B", "B", "B", "B", "Fe", "Fe", "Fe", "B", "B", "B", "B", "B", "B", "B", "B", "Fe", "Fe", "B", "B", "B", "B", "B", "B", "B", "B", "Fe", "Fe", "B", "B", "B", "B", "B", "B", "B", "B", "Fe", "Fe", "B", "B", "B", "B"], "cartesian_positions_angstrom": [[4.721, 2.441, -15.302], [1.576, 2.487, -15.217], [4.722, 4.165, -15.071], [7.866, 4.174, -15.045], [4.716, 0.638, -14.343], [1.579, 0.709, -14.247], [4.72, 2.71, -13.545], [7.865, 2.664, -13.239], [4.721, 4.477, -13.151], [6.382, 1.652, -13.024], [3.06, 1.653, -13.022], [7.864, 4.436, -12.961], [6.318, 5.347, -12.813], [9.412, 5.347, -12.818], [3.362, 3.399, -12.181], [6.077, 3.397, -12.18], [4.723, 1.143, -12.028], [3.129, 0.001, -10.503], [6.309, 0.0, -10.503], [6.335, 3.649, -9.906], [3.102, 3.649, -9.908], [4.719, 0.881, -9.889], [1.573, 0.892, -9.942], [4.72, 2.741, -10.249], [7.865, 2.682, -10.532], [1.574, 0.903, -7.943], [4.719, 0.896, -7.883], [4.72, 2.73, -7.316], [7.864, 2.707, -7.28], [6.297, 0.003, -7.287], [3.141, 0.004, -7.287], [3.124, 3.639, -7.884], [6.315, 3.639, -7.883], [0.005, 0.002, -5.364], [7.865, 2.718, -5.36], [6.288, 5.45, -5.364], [4.72, 2.725, -5.373], [4.719, 0.908, -4.835], [6.29, 3.63, -4.833], [1.573, 0.906, -4.822], [3.147, 3.631, -4.833], [4.718, 0.908, -2.846], [6.291, 3.632, -2.846], [1.573, 0.908, -2.846], [3.145, 3.632, -2.846], [0.0, 0.0, -2.178], [7.864, 2.724, -2.178], [6.291, 5.448, -2.178], [4.718, 2.724, -2.178], [0.0, 0.0, -0.286], [7.864, 2.724, -0.286], [6.291, 5.448, -0.286], [4.718, 2.724, -0.286], [4.718, 0.908, 0.286], [6.291, 3.632, 0.286], [1.573, 0.908, 0.286], [3.145, 3.632, 0.286], [4.718, 0.908, 2.252], [6.291, 3.632, 2.252], [1.573, 0.908, 2.252], [3.145, 3.632, 2.252], [0.0, 0.0, 2.919], [7.864, 2.724, 2.919], [6.291, 5.448, 2.919], [4.718, 2.724, 2.919], [0.001, 0.0, 4.802], [7.866, 2.724, 4.803], [6.292, 5.45, 4.804], [4.718, 2.724, 4.803], [4.721, 0.908, 5.398], [6.291, 3.632, 5.385], [1.571, 0.907, 5.398], [3.146, 3.633, 5.398], [6.291, 3.634, 7.325], [3.146, 3.636, 7.347], [1.566, 0.907, 7.347], [4.726, 0.908, 7.347], [6.291, 5.445, 8.015], [7.857, 2.729, 8.027], [4.724, 2.73, 8.028], [3.146, 5.445, 8.064], [6.293, 5.448, 9.879], [7.851, 2.737, 9.895], [4.733, 2.737, 9.897], [3.148, 5.444, 9.953], [4.708, 0.915, 10.472], [1.587, 0.915, 10.474], [3.144, 3.609, 10.509], [6.294, 3.654, 10.527], [4.544, 1.021, 11.973], [1.759, 1.023, 11.972], [3.147, 3.288, 11.995], [6.293, 3.604, 12.083], [3.151, 0.063, 12.652], [4.708, 2.763, 12.683], [1.589, 2.747, 12.697], [6.272, 1.59, 13.217], [4.642, 4.705, 13.541], [7.944, 4.706, 13.545], [4.779, 2.877, 14.46], [7.824, 2.888, 14.47], [1.603, 1.138, 14.489], [4.706, 1.121, 14.54], [3.149, 0.165, 14.516], [6.301, 0.137, 14.633], [3.154, 3.886, 14.945], [6.297, 3.928, 14.982], [6.306, 1.934, 15.751], [3.147, 1.887, 15.733], [3.156, 5.344, 16.499], [6.295, 5.33, 16.457], [6.301, 3.649, 16.801], [3.153, 3.635, 16.769], [1.592, 0.916, 16.832], [4.718, 0.92, 16.823], [1.585, 2.624, 17.194], [4.722, 2.624, 17.186], [4.715, 4.648, 17.918], [7.882, 4.654, 17.922], [1.585, 1.234, 18.675], [4.72, 1.231, 18.669], [7.874, 2.938, 19.013], [4.725, 2.934, 19.007], [6.31, 0.22, 19.058], [3.147, 0.217, 19.053], [6.291, 3.958, 19.348], [3.162, 3.959, 19.357], [6.292, 1.944, 20.121], [3.16, 1.942, 20.125], [3.164, 5.38, 20.898], [6.289, 5.382, 20.896], [6.301, 3.66, 21.192], [3.154, 3.66, 21.198]]}, "structure_relaxed_in_r2scan": {"lattice_angstrom": [[6.291, 0.0, 0.0], [3.145, 5.448, 0.0], [-0.0, -1.109, 36.705]], "species": ["B", "B", "B", "B", "Fe", "Fe", "B", "B", "B", "B", "B", "B", "B", "B", "Fe", "Fe", "Fe", "Al", "Al", "N", "N", "N", "N", "Al", "Al", "Ga", "Ga", "N", "N", "N", "N", "Ga", "Ga", "Al", "Al", "Al", "Al", "N", "N", "N", "N", "Ga", "Ga", "Ga", "Ga", "N", "N", "N", "N", "Al", "Al", "Al", "Al", "N", "N", "N", "N", "Ga", "Ga", "Ga", "Ga", "N", "N", "N", "N", "Al", "Al", "Al", "Al", "N", "N", "N", "N", "Ga", "Ga", "Ga", "Ga", "N", "N", "N", "N", "Al", "Al", "Al", "Al", "N", "N", "N", "N", "B", "B", "B", "B", "B", "B", "B", "Fe", "Fe", "Fe", "B", "B", "B", "B", "B", "B", "B", "B", "Fe", "Fe", "B", "B", "B", "B", "B", "B", "B", "B", "Fe", "Fe", "B", "B", "B", "B", "B", "B", "B", "B", "Fe", "Fe", "B", "B", "B", "B"], "cartesian_positions_angstrom": [[4.718, 2.356, -15.384], [1.571, 2.393, -15.316], [4.719, 4.07, -15.176], [7.863, 4.074, -15.135], [4.717, 0.564, -14.416], [1.572, 0.622, -14.329], [4.719, 2.623, -13.632], [7.863, 2.611, -13.431], [4.718, 4.412, -13.231], [6.355, 1.58, -13.117], [3.081, 1.58, -13.117], [7.863, 4.375, -13.024], [6.322, 5.292, -12.912], [9.405, 5.292, -12.912], [3.333, 3.338, -12.325], [6.103, 3.338, -12.324], [4.718, 1.1, -12.044], [3.138, -0.011, -10.534], [6.298, -0.01, -10.534], [6.333, 3.65, -9.873], [3.103, 3.65, -9.872], [4.718, 0.902, -9.888], [1.573, 0.879, -9.934], [4.718, 2.766, -10.363], [7.864, 2.679, -10.532], [1.573, 0.898, -7.965], [4.718, 0.904, -7.931], [4.718, 2.729, -7.292], [7.864, 2.704, -7.268], [6.291, 0.006, -7.275], [3.145, 0.006, -7.275], [3.125, 3.638, -7.917], [6.312, 3.638, -7.917], [0.001, 0.002, -5.379], [7.864, 2.717, -5.375], [6.29, 5.45, -5.379], [4.718, 2.725, -5.386], [4.718, 0.91, -4.812], [6.291, 3.632, -4.813], [1.573, 0.905, -4.804], [3.145, 3.632, -4.813], [4.718, 0.908, -2.846], [6.291, 3.632, -2.846], [1.573, 0.908, -2.846], [3.145, 3.632, -2.846], [0.0, 0.0, -2.178], [7.864, 2.724, -2.178], [6.291, 5.448, -2.178], [4.718, 2.724, -2.178], [0.0, 0.0, -0.286], [7.864, 2.724, -0.286], [6.291, 5.448, -0.286], [4.718, 2.724, -0.286], [4.718, 0.908, 0.286], [6.291, 3.632, 0.286], [1.573, 0.908, 0.286], [3.145, 3.632, 0.286], [4.718, 0.908, 2.252], [6.291, 3.632, 2.252], [1.573, 0.908, 2.252], [3.145, 3.632, 2.252], [0.0, 0.0, 2.919], [7.864, 2.724, 2.919], [6.291, 5.448, 2.919], [4.718, 2.724, 2.919], [0.0, -0.0, 4.815], [7.866, 2.723, 4.813], [6.29, 5.452, 4.817], [4.716, 2.723, 4.813], [4.721, 0.909, 5.389], [6.291, 3.631, 5.37], [1.57, 0.909, 5.391], [3.146, 3.632, 5.393], [6.291, 3.63, 7.325], [3.146, 3.638, 7.358], [1.561, 0.909, 7.359], [4.73, 0.909, 7.358], [6.291, 5.441, 7.977], [7.855, 2.733, 8.012], [4.727, 2.732, 8.009], [3.145, 5.443, 8.051], [6.29, 5.449, 9.856], [7.854, 2.756, 9.91], [4.729, 2.753, 9.908], [3.146, 5.441, 9.973], [4.698, 0.926, 10.396], [1.593, 0.927, 10.398], [3.148, 3.614, 10.503], [6.289, 3.664, 10.503], [4.536, 0.926, 11.898], [1.76, 0.936, 11.9], [3.144, 3.253, 12.008], [6.294, 3.594, 12.087], [3.145, 0.052, 12.553], [4.676, 2.838, 12.779], [1.617, 2.834, 12.783], [6.288, 1.541, 12.765], [4.65, 4.98, 13.524], [7.931, 4.977, 13.522], [4.684, 3.256, 14.512], [7.894, 3.254, 14.512], [1.555, 1.573, 14.288], [4.734, 1.576, 14.288], [3.145, 0.507, 14.501], [6.29, 0.577, 14.516], [3.145, 4.291, 14.976], [6.289, 4.238, 14.939], [6.29, 2.233, 15.805], [3.143, 2.207, 15.762], [3.144, 5.668, 16.457], [6.29, 5.662, 16.438], [6.29, 3.968, 16.764], [3.142, 3.971, 16.746], [1.569, 1.23, 16.836], [4.718, 1.23, 16.837], [1.581, 2.944, 17.177], [4.708, 2.944, 17.17], [4.72, 4.963, 17.942], [7.86, 4.966, 17.95], [1.577, 1.528, 18.699], [4.712, 1.524, 18.701], [7.867, 3.238, 18.999], [4.715, 3.233, 18.991], [6.299, 0.517, 19.082], [3.137, 0.516, 19.09], [6.283, 4.25, 19.36], [3.152, 4.255, 19.364], [6.29, 2.248, 20.129], [3.146, 2.25, 20.135], [3.157, 5.693, 20.936], [6.278, 5.694, 20.94], [6.295, 3.968, 21.217], [3.139, 3.97, 21.218]]}}], "notes_on_the_results": {"notes": ["in cell 1 the two interfaces together hold much more N than the semiconductor's formula gives, as the search could add and remove atoms; a real contact with less N to draw on could have another barrier", "the search could add or remove atoms at the chemical potentials given, as if from a reservoir, and the interface energy includes what that gained; had the two crystals been their only source, with pure elements left over or the alloy's proportions shifted, the same cells would give 2.07 J/m², or less if those elements reacted in turn"]}, "run_times": ["structure search with the learned potential PET-MAD, 2 runs (133 to 200 atoms): 1,153 to 1,483 s each on 16 vCPUs (AMD EPYC).", "r²SCAN relaxation in our DFT code, 2 runs (133 to 200 atoms): 406 to 564 s each on 16 vCPUs (AMD EPYC).", "r²SCAN single point in our DFT code (200 atoms): 2,767 s on 16 vCPUs (Intel Xeon).", "r²SCAN single point in our DFT code (133 atoms): 111 s on 16 vCPUs (AMD EPYC)."]}